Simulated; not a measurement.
{"material": "amorphous Nd₀.₉Al₀.₁O₁.₅ on GaN", "family": "amorphous insulators on GaN and silicon carbide", "design": {"channel": "GaN", "host": "Nd", "guest": "Al", "share": 0.1, "nitrogen": 0}, "what": "one periodic stack of amorphous Nd₀.₉Al₀.₁O₁.₅ and GaN(0001), with two interfaces", "formula": "Al4Ga120Nd36H18N120O69", "method": "Quenched from the melt with the learned potential PET-MAD, and partly relaxed in r²SCAN (our DFT code) with the channel's inner planes held. The barriers use this stack's line-up, HSE06 edges for the channel, and dielectric-dependent PBE0 edges for the vibrating glass. The channel is two mirrored halves, whose backs are capped with hydrogen and face each other across a gap.", "check_against_measurements": {"summary": "Barriers for holes were compared with 18 photoemission values from three groups, mostly of simple oxides on GaN. A change of insulator within one group's values was 0.63 eV off, against 1.03 eV for predicting no change, but among the metal oxides alone it was hardly better than predicting no change. Barriers for electrons failed the same check (1.6 eV off, no better than no change), and oxynitrides, the interface's own dipole and the other properties are unchecked.", "properties": {"barrier for holes": {"bar": "missed, with an error in a change of 0.63 eV, where 0.5 was allowed and predicting no change gives 1.03", "least_change_taken_as_resolved": "0.65 eV"}}, "failed": {"barrier for electrons": "an error in a change of 1.63 eV, against a bar of 0.50 and 1.60 for predicting no change"}}, "known_limit": "Against 12 measured cases on GaN and SiC, ten of this method's conduction edges were within about 0.8 eV, as often high as low. MgO's was about 3 eV too low, and that of an oxide of Al and Ti 1.5 eV too high. So a change in the barrier for electrons between insulators was no better than predicting none. Where our DFT code holds a lanthanide's 4f shell in the core, it uses pslibrary's PAW files with an added f projector. That projector was set by agreement with VASP, so a repeat in VASP isn't wholly independent.", "caveats": ["The learned potential treated Nd as La. DFT has Nd with its 4f shell in the core, so the edges leave out any 4f levels.", "By our own rule, a cell is partly crystallised if its cations' strongest Bragg peak is over half a perfect crystal's. Glassy ones have 0.15 to 0.4 of it, and some lie between.", "The hybrid's gaps of these glasses can miss those of real films by about 2 eV either way. Silica's is 9.9 eV against a measured 8.9 (Afanas'ev and Stesmans, 2000), and MgO's barriers on GaN are 2.3 eV for holes and 0.1 for electrons, against a measured 1.2 and 2.8 (Supardan and colleagues, 2019)."], "quench_ps": 13.8, "partly_crystallised": false, "strongest_bragg_peak_of_the_cations": 0.218, "barriers_ev": {"electrons": 1.769, "holes": 0.314}, "r2scan_gap_at_one_k_point_ev": 2.083, "largest_force_left_ev_angstrom": 0.108, "structure_from_learned_potential": {"lattice_angstrom": [[9.567, 5.524, 0.0], [-9.567, 5.524, 0.0], [0.0, 0.0, 48.634]], "sites_fractional": [["Ga", 0.012, 0.5013, 0.575], ["Ga", 0.158, 0.8213, 0.5796], ["Ga", 0.0048, 0.9997, 0.5663], ["Ga", 0.1625, 0.3304, 0.5775], ["Ga", 0.3468, 0.6826, 0.5773], ["Ga", 0.3315, 0.1578, 0.5789], ["Ga", 0.4956, 0.497, 0.5814], ["Ga", 0.6873, 0.8288, 0.5768], ["Ga", 0.5032, 0.0015, 0.5689], ["Ga", 0.6708, 0.3463, 0.5802], ["Ga", 0.8334, 0.6833, 0.5777], ["Ga", 0.8304, 0.1661, 0.5774], ["N", 0.1763, 0.6711, 0.5629], ["N", 0.3286, 0.9897, 0.5642], ["N", 0.1727, 0.1685, 0.5631], ["N", 0.3319, 0.5026, 0.5661], ["N", 0.5205, 0.8414, 0.5635], ["N", 0.4965, 0.3306, 0.566], ["N", 0.6574, 0.6538, 0.5626], ["N", 0.8375, 0.0024, 0.5624], ["N", 0.668, 0.1757, 0.5646], ["N", 0.8417, 0.5119, 0.5661], ["N", 0.0033, 0.8328, 0.5619], ["N", 0.9962, 0.3263, 0.5627], ["Ga", 0.1683, 0.6677, 0.5234], ["Ga", 0.3299, 0.9985, 0.5233], ["Ga", 0.1704, 0.1702, 0.5224], ["Ga", 0.3342, 0.5007, 0.5249], ["Ga", 0.5019, 0.8318, 0.5227], ["Ga", 0.5001, 0.3341, 0.5251], ["Ga", 0.6646, 0.6637, 0.5232], ["Ga", 0.831, 0.0003, 0.5221], ["Ga", 0.6692, 0.1708, 0.5231], ["Ga", 0.8342, 0.5016, 0.5246], ["Ga", 0.0002, 0.8298, 0.5219], ["Ga", 0.0, 0.3324, 0.5231], ["N", 0.0, 0.5, 0.5103], ["N", 0.1667, 0.8333, 0.5103], ["N", 0.0, 0.0, 0.5103], ["N", 0.1667, 0.3333, 0.5103], ["N", 0.3333, 0.6667, 0.5103], ["N", 0.3333, 0.1667, 0.5103], ["N", 0.5, 0.5, 0.5103], ["N", 0.6667, 0.8333, 0.5103], ["N", 0.5, 0.0, 0.5103], ["N", 0.6667, 0.3333, 0.5103], ["N", 0.8333, 0.6667, 0.5103], ["N", 0.8333, 0.1667, 0.5103], ["Ga", 0.0, 0.5, 0.4701], ["Ga", 0.1667, 0.8333, 0.4701], ["Ga", 0.0, 0.0, 0.4701], ["Ga", 0.1667, 0.3333, 0.4701], ["Ga", 0.3333, 0.6667, 0.4701], ["Ga", 0.3333, 0.1667, 0.4701], ["Ga", 0.5, 0.5, 0.4701], ["Ga", 0.6667, 0.8333, 0.4701], ["Ga", 0.5, 0.0, 0.4701], ["Ga", 0.6667, 0.3333, 0.4701], ["Ga", 0.8333, 0.6667, 0.4701], ["Ga", 0.8333, 0.1667, 0.4701], ["N", 0.1667, 0.6667, 0.4569], ["N", 0.3333, 1.0, 0.4569], ["N", 0.1667, 0.1667, 0.4569], ["N", 0.3333, 0.5, 0.4569], ["N", 0.5, 0.8333, 0.4569], ["N", 0.5, 0.3333, 0.4569], ["N", 0.6667, 0.6667, 0.4569], ["N", 0.8333, 1.0, 0.4569], ["N", 0.6667, 0.1667, 0.4569], ["N", 0.8333, 0.5, 0.4569], ["N", 0.0, 0.8333, 0.4569], ["N", 1.0, 0.3333, 0.4569], ["Ga", 0.1667, 0.6667, 0.4167], ["Ga", 0.3333, 1.0, 0.4167], ["Ga", 0.1667, 0.1667, 0.4167], ["Ga", 0.3333, 0.5, 0.4167], ["Ga", 0.5, 0.8333, 0.4167], ["Ga", 0.5, 0.3333, 0.4167], ["Ga", 0.6667, 0.6667, 0.4167], ["Ga", 0.8333, 1.0, 0.4167], ["Ga", 0.6667, 0.1667, 0.4167], ["Ga", 0.8333, 0.5, 0.4167], ["Ga", 0.0, 0.8333, 0.4167], ["Ga", 1.0, 0.3333, 0.4167], ["N", 0.0, 0.5, 0.4035], ["N", 0.1667, 0.8333, 0.4035], ["N", 0.0, 0.0, 0.4035], ["N", 0.1667, 0.3333, 0.4035], ["N", 0.3333, 0.6667, 0.4035], ["N", 0.3333, 0.1667, 0.4035], ["N", 0.5, 0.5, 0.4035], ["N", 0.6667, 0.8333, 0.4035], ["N", 0.5, 0.0, 0.4035], ["N", 0.6667, 0.3333, 0.4035], ["N", 0.8333, 0.6667, 0.4035], ["N", 0.8333, 0.1667, 0.4035], ["Ga", 0.0, 0.5, 0.3633], ["Ga", 0.1667, 0.8333, 0.3633], ["Ga", 0.0, 0.0, 0.3633], ["Ga", 0.1667, 0.3333, 0.3633], ["Ga", 0.3333, 0.6667, 0.3633], ["Ga", 0.3333, 0.1667, 0.3633], ["Ga", 0.5, 0.5, 0.3633], ["Ga", 0.6667, 0.8333, 0.3633], ["Ga", 0.5, 0.0, 0.3633], ["Ga", 0.6667, 0.3333, 0.3633], ["Ga", 0.8333, 0.6667, 0.3633], ["Ga", 0.8333, 0.1667, 0.3633], ["N", 0.1667, 0.6667, 0.3501], ["N", 0.3333, 1.0, 0.3501], ["N", 0.1667, 0.1667, 0.3501], ["N", 0.3333, 0.5, 0.3501], ["N", 0.5, 0.8333, 0.3501], ["N", 0.5, 0.3333, 0.3501], ["N", 0.6667, 0.6667, 0.3501], ["N", 0.8333, 1.0, 0.3501], ["N", 0.6667, 0.1667, 0.3501], ["N", 0.8333, 0.5, 0.3501], ["N", 0.0, 0.8333, 0.3501], ["N", 1.0, 0.3333, 0.3501], ["H", 0.3333, 1.0, 0.3292], ["H", 0.1667, 0.1667, 0.3292], ["H", 0.3333, 0.5, 0.3292], ["H", 0.5, 0.8333, 0.3292], ["H", 0.6667, 0.6667, 0.3292], ["H", 0.6667, 0.1667, 0.3292], ["H", 0.8333, 0.5, 0.3292], ["H", 0.0, 0.8333, 0.3292], ["H", 1.0, 0.3333, 0.3292], ["Ga", 0.999, 0.499, 0.998], ["Ga", 0.1707, 0.8299, 0.0011], ["Ga", 0.9944, 0.9872, 0.9981], ["Ga", 0.1697, 0.3291, 0.9968], ["Ga", 0.3295, 0.6627, 0.0005], ["Ga", 0.3323, 0.1645, 0.9996], ["Ga", 0.5048, 0.5076, 0.0001], ["Ga", 0.6705, 0.8371, 0.0103], ["Ga", 0.5071, 0.9991, 0.998], ["Ga", 0.6586, 0.3336, 0.9972], ["Ga", 0.8354, 0.6659, 0.0097], ["Ga", 0.836, 0.1698, 0.9983], ["N", 0.1639, 0.6615, 0.0137], ["N", 0.3386, 0.9987, 0.0125], ["N", 0.1602, 0.1582, 0.0116], ["N", 0.3334, 0.4972, 0.0127], ["N", 0.4994, 0.8301, 0.014], ["N", 0.4977, 0.3363, 0.0129], ["N", 0.6705, 0.6694, 0.0159], ["N", 0.8376, 0.0041, 0.0136], ["N", 0.6685, 0.1706, 0.0117], ["N", 0.8299, 0.4952, 0.0127], ["N", 0.004, 0.8315, 0.0147], ["N", 0.0045, 0.3351, 0.0116], ["Ga", 0.1656, 0.6654, 0.0535], ["Ga", 0.3347, 0.0006, 0.0529], ["Ga", 0.1665, 0.1667, 0.0523], ["Ga", 0.3323, 0.4986, 0.0529], ["Ga", 0.4967, 0.8333, 0.0546], ["Ga", 0.4999, 0.3332, 0.053], ["Ga", 0.6649, 0.6645, 0.0563], ["Ga", 0.8376, 0.0045, 0.0544], ["Ga", 0.6669, 0.1672, 0.0523], ["Ga", 0.833, 0.4956, 0.054], ["Ga", 0.0033, 0.8362, 0.0549], ["Ga", 0.0018, 0.3341, 0.0522], ["N", 0.0, 0.5, 0.0666], ["N", 0.1667, 0.8333, 0.0666], ["N", 0.0, 0.0, 0.0666], ["N", 0.1667, 0.3333, 0.0666], ["N", 0.3333, 0.6667, 0.0666], ["N", 0.3333, 0.1667, 0.0666], ["N", 0.5, 0.5, 0.0666], ["N", 0.6667, 0.8333, 0.0666], ["N", 0.5, 0.0, 0.0666], ["N", 0.6667, 0.3333, 0.0666], ["N", 0.8333, 0.6667, 0.0666], ["N", 0.8333, 0.1667, 0.0666], ["Ga", 0.0, 0.5, 0.1068], ["Ga", 0.1667, 0.8333, 0.1068], ["Ga", 0.0, 0.0, 0.1068], ["Ga", 0.1667, 0.3333, 0.1068], ["Ga", 0.3333, 0.6667, 0.1068], ["Ga", 0.3333, 0.1667, 0.1068], ["Ga", 0.5, 0.5, 0.1068], ["Ga", 0.6667, 0.8333, 0.1068], ["Ga", 0.5, 0.0, 0.1068], ["Ga", 0.6667, 0.3333, 0.1068], ["Ga", 0.8333, 0.6667, 0.1068], ["Ga", 0.8333, 0.1667, 0.1068], ["N", 0.1667, 0.6667, 0.12], ["N", 0.3333, 1.0, 0.12], ["N", 0.1667, 0.1667, 0.12], ["N", 0.3333, 0.5, 0.12], ["N", 0.5, 0.8333, 0.12], ["N", 0.5, 0.3333, 0.12], ["N", 0.6667, 0.6667, 0.12], ["N", 0.8333, 1.0, 0.12], ["N", 0.6667, 0.1667, 0.12], ["N", 0.8333, 0.5, 0.12], ["N", 0.0, 0.8333, 0.12], ["N", 1.0, 0.3333, 0.12], ["Ga", 0.1667, 0.6667, 0.1602], ["Ga", 0.3333, 1.0, 0.1602], ["Ga", 0.1667, 0.1667, 0.1602], ["Ga", 0.3333, 0.5, 0.1602], ["Ga", 0.5, 0.8333, 0.1602], ["Ga", 0.5, 0.3333, 0.1602], ["Ga", 0.6667, 0.6667, 0.1602], ["Ga", 0.8333, 1.0, 0.1602], ["Ga", 0.6667, 0.1667, 0.1602], ["Ga", 0.8333, 0.5, 0.1602], ["Ga", 0.0, 0.8333, 0.1602], ["Ga", 1.0, 0.3333, 0.1602], ["N", 0.0, 0.5, 0.1734], ["N", 0.1667, 0.8333, 0.1734], ["N", 0.0, 0.0, 0.1734], ["N", 0.1667, 0.3333, 0.1734], ["N", 0.3333, 0.6667, 0.1734], ["N", 0.3333, 0.1667, 0.1734], ["N", 0.5, 0.5, 0.1734], ["N", 0.6667, 0.8333, 0.1734], ["N", 0.5, 0.0, 0.1734], ["N", 0.6667, 0.3333, 0.1734], ["N", 0.8333, 0.6667, 0.1734], ["N", 0.8333, 0.1667, 0.1734], ["Ga", 0.0, 0.5, 0.2136], ["Ga", 0.1667, 0.8333, 0.2136], ["Ga", 0.0, 0.0, 0.2136], ["Ga", 0.1667, 0.3333, 0.2136], ["Ga", 0.3333, 0.6667, 0.2136], ["Ga", 0.3333, 0.1667, 0.2136], ["Ga", 0.5, 0.5, 0.2136], ["Ga", 0.6667, 0.8333, 0.2136], ["Ga", 0.5, 0.0, 0.2136], ["Ga", 0.6667, 0.3333, 0.2136], ["Ga", 0.8333, 0.6667, 0.2136], ["Ga", 0.8333, 0.1667, 0.2136], ["N", 0.1667, 0.6667, 0.2268], ["N", 0.3333, 1.0, 0.2268], ["N", 0.1667, 0.1667, 0.2268], ["N", 0.3333, 0.5, 0.2268], ["N", 0.5, 0.8333, 0.2268], ["N", 0.5, 0.3333, 0.2268], ["N", 0.6667, 0.6667, 0.2268], ["N", 0.8333, 1.0, 0.2268], ["N", 0.6667, 0.1667, 0.2268], ["N", 0.8333, 0.5, 0.2268], ["N", 0.0, 0.8333, 0.2268], ["N", 1.0, 0.3333, 0.2268], ["H", 0.3333, 1.0, 0.2477], ["H", 0.1667, 0.1667, 0.2477], ["H", 0.3333, 0.5, 0.2477], ["H", 0.5, 0.8333, 0.2477], ["H", 0.6667, 0.6667, 0.2477], ["H", 0.6667, 0.1667, 0.2477], ["H", 0.8333, 0.5, 0.2477], ["H", 0.0, 0.8333, 0.2477], ["H", 1.0, 0.3333, 0.2477], ["Nd", 0.2591, 0.5253, 0.636], ["Nd", 0.3025, 0.654, 0.7861], ["O", 0.2365, 0.979, 0.8559], ["O", 0.3347, 0.6741, 0.9631], ["O", 0.7788, 0.1011, 0.7782], ["O", 0.1489, 0.2933, 0.6147], ["Nd", 0.7298, 0.188, 0.8164], ["O", 0.3724, 0.4342, 0.7647], ["O", 0.735, 0.9363, 0.9165], ["O", 0.982, 0.2979, 0.9122], ["Al", 0.2187, 0.316, 0.747], ["O", 0.5922, 0.1547, 0.6591], ["O", 0.0519, 0.4847, 0.6107], ["Nd", 0.9206, 0.3149, 0.7509], ["O", 0.4885, 0.763, 0.8658], ["Nd", 0.1751, 0.5056, 0.9339], ["O", 0.1349, 0.3774, 0.7224], ["O", 0.2784, 0.2597, 0.7183], ["O", 0.9902, 0.9416, 0.7302], ["Nd", 0.9742, 0.0826, 0.6313], ["Nd", 0.1982, 0.8579, 0.6579], ["O", 0.0512, 0.1752, 0.6752], ["Nd", 0.7585, 0.5015, 0.8672], ["Nd", 0.2467, 0.9543, 0.8051], ["Nd", 0.5809, 0.9459, 0.7509], ["O", 0.8817, 0.5336, 0.9067], ["O", 0.3093, 0.1117, 0.6152], ["Nd", 0.5697, 0.9524, 0.6445], ["O", 0.4172, 0.6995, 0.7363], ["O", 0.1556, 0.8162, 0.9637], ["O", 0.8822, 0.4554, 0.7152], ["O", 0.5224, 0.9745, 0.9612], ["O", 0.0803, 0.7644, 0.6139], ["Nd", 0.6676, 0.2657, 0.7], ["O", 0.1116, 0.5751, 0.664], ["O", 0.7576, 0.1148, 0.7179], ["O", 0.6881, 0.8178, 0.7727], ["O", 0.447, 0.9702, 0.8961], ["Al", 0.1591, 0.9958, 0.8867], ["O", 0.0672, 0.0613, 0.8201], ["O", 0.8502, 0.1698, 0.9612], ["O", 0.3028, 0.1392, 0.904], ["O", 0.1984, 0.5627, 0.8836], ["Nd", 0.9662, 0.0928, 0.9319], ["Nd", 0.9196, 0.5283, 0.6381], ["O", 0.184, 0.7159, 0.8204], ["Nd", 0.9968, 0.3701, 0.868], ["O", 0.7642, 0.6164, 0.8245], ["Nd", 0.2617, 0.2905, 0.8085], ["Nd", 0.2175, 0.6307, 0.7068], ["O", 0.0863, 0.5377, 0.7689], ["O", 0.6856, 0.3816, 0.6172], ["O", 0.3829, 0.8151, 0.6723], ["Nd", 0.5311, 0.294, 0.7692], ["Nd", 0.3953, 0.5291, 0.8692], ["O", 0.9393, 0.9156, 0.9629], ["Nd", 0.2878, 0.7904, 0.8661], ["Al", 0.0233, 0.1133, 0.8509], ["O", 0.6576, 0.5282, 0.7505], ["Nd", 0.4632, 0.2734, 0.6456], ["O", 0.3948, 0.5451, 0.8183], ["Nd", 0.8881, 0.671, 0.7147], ["Nd", 0.8564, 0.9885, 0.7013], ["O", 0.3921, 0.8931, 0.7782], ["Nd", 0.5523, 0.765, 0.9428], ["Nd", 0.5096, 0.5533, 0.719], ["O", 0.7994, 0.799, 0.6056], ["O", 0.1605, 0.297, 0.8527], ["Nd", 0.9571, 0.7066, 0.9397], ["O", 0.9811, 0.5074, 0.9601], ["O", 0.1367, 0.7902, 0.7074], ["O", 0.7103, 0.7362, 0.7007], ["O", 0.8015, 0.1113, 0.6136], ["O", 0.5537, 0.5697, 0.9644], ["O", 0.6475, 0.3544, 0.9597], ["Nd", 0.7838, 0.3031, 0.9318], ["O", 0.0224, 0.0307, 0.882], ["O", 0.7603, 0.9231, 0.6569], ["Nd", 0.4395, 0.3688, 0.9354], ["O", 0.5096, 0.1417, 0.7347], ["O", 0.0292, 0.8217, 0.784], ["O", 0.5266, 0.0367, 0.8385], ["O", 0.0827, 0.2308, 0.7704], ["Nd", 0.3407, 0.9842, 0.9375], ["Nd", 0.9395, 0.976, 0.7781], ["O", 0.3191, 0.4669, 0.6794], ["O", 0.9137, 0.7113, 0.6649], ["O", 0.1911, 0.331, 0.9587], ["O", 0.406, 0.5565, 0.9175], ["O", 0.7631, 0.3511, 0.781], ["O", 0.4614, 0.271, 0.8181], ["O", 0.3897, 0.7423, 0.6136], ["O", 0.1198, 0.8462, 0.9067], ["O", 0.3406, 0.1655, 0.9623], ["O", 0.2813, 0.1282, 0.7715], ["Al", 0.1888, 0.3091, 0.6939], ["O", 0.4936, 0.5076, 0.6196], ["Nd", 0.6093, 0.6164, 0.7941], ["Nd", 0.9436, 0.5919, 0.7993], ["Nd", 0.4654, 0.177, 0.8664], ["O", 0.7061, 0.2571, 0.8821], ["O", 0.6171, 0.4502, 0.6807], ["O", 0.8787, 0.4271, 0.8361], ["Nd", 0.6534, 0.9873, 0.877], ["Nd", 0.2473, 0.0276, 0.7244], ["Nd", 0.6961, 0.674, 0.6517], ["O", 0.8692, 0.1273, 0.8482], ["O", 0.5357, 0.421, 0.8843], ["O", 0.2963, 0.0728, 0.6772]]}, "structure_after_r2scan": {"lattice_angstrom": [[9.567, 5.524, 0.0], [-9.567, 5.524, 0.0], [0.0, 0.0, 48.634]], "sites_fractional": [["Ga", 0.0104, 0.5009, 0.5757], ["Ga", 0.1564, 0.821, 0.5808], ["Ga", 0.0039, 0.0001, 0.5685], ["Ga", 0.1594, 0.3283, 0.579], ["Ga", 0.3453, 0.6814, 0.5784], ["Ga", 0.3324, 0.1594, 0.579], ["Ga", 0.4941, 0.4975, 0.5826], ["Ga", 0.6855, 0.8298, 0.5777], ["Ga", 0.5019, 0.0018, 0.5701], ["Ga", 0.6704, 0.3483, 0.5812], ["Ga", 0.8322, 0.6842, 0.5786], ["Ga", 0.8273, 0.1649, 0.5779], ["N", 0.1756, 0.6715, 0.5635], ["N", 0.3275, 0.9894, 0.5644], ["N", 0.1715, 0.1687, 0.5635], ["N", 0.3296, 0.5013, 0.5668], ["N", 0.5182, 0.841, 0.5639], ["N", 0.4974, 0.333, 0.5661], ["N", 0.6567, 0.6553, 0.5632], ["N", 0.8363, 0.0019, 0.5627], ["N", 0.6663, 0.1762, 0.5648], ["N", 0.841, 0.5123, 0.5662], ["N", 0.0027, 0.8334, 0.5626], ["N", 0.9945, 0.3254, 0.5631], ["Ga", 0.1685, 0.668, 0.524], ["Ga", 0.3298, 0.9981, 0.5237], ["Ga", 0.1698, 0.1699, 0.5231], ["Ga", 0.3337, 0.5002, 0.5256], ["Ga", 0.502, 0.8321, 0.5233], ["Ga", 0.5004, 0.3348, 0.5255], ["Ga", 0.6643, 0.6636, 0.5238], ["Ga", 0.8316, 0.0002, 0.5226], ["Ga", 0.6687, 0.1709, 0.5237], ["Ga", 0.8341, 0.502, 0.5251], ["Ga", 0.0002, 0.8304, 0.5227], ["Ga", 0.9999, 0.3322, 0.5237], ["N", 0.0, 0.5, 0.5103], ["N", 0.1667, 0.8333, 0.5103], ["N", 0.0, 0.0, 0.5103], ["N", 0.1667, 0.3333, 0.5103], ["N", 0.3333, 0.6667, 0.5103], ["N", 0.3333, 0.1667, 0.5103], ["N", 0.5, 0.5, 0.5103], ["N", 0.6667, 0.8333, 0.5103], ["N", 0.5, 0.0, 0.5103], ["N", 0.6667, 0.3333, 0.5103], ["N", 0.8333, 0.6667, 0.5103], ["N", 0.8333, 0.1667, 0.5103], ["Ga", 0.0, 0.5, 0.4701], ["Ga", 0.1667, 0.8333, 0.4701], ["Ga", 0.0, 0.0, 0.4701], ["Ga", 0.1667, 0.3333, 0.4701], ["Ga", 0.3333, 0.6667, 0.4701], ["Ga", 0.3333, 0.1667, 0.4701], ["Ga", 0.5, 0.5, 0.4701], ["Ga", 0.6667, 0.8333, 0.4701], ["Ga", 0.5, 0.0, 0.4701], ["Ga", 0.6667, 0.3333, 0.4701], ["Ga", 0.8333, 0.6667, 0.4701], ["Ga", 0.8333, 0.1667, 0.4701], ["N", 0.1667, 0.6667, 0.4569], ["N", 0.3333, 1.0, 0.4569], ["N", 0.1667, 0.1667, 0.4569], ["N", 0.3333, 0.5, 0.4569], ["N", 0.5, 0.8333, 0.4569], ["N", 0.5, 0.3333, 0.4569], ["N", 0.6667, 0.6667, 0.4569], ["N", 0.8333, 1.0, 0.4569], ["N", 0.6667, 0.1667, 0.4569], ["N", 0.8333, 0.5, 0.4569], ["N", 0.0, 0.8333, 0.4569], ["N", 1.0, 0.3333, 0.4569], ["Ga", 0.1667, 0.6667, 0.4167], ["Ga", 0.3333, 1.0, 0.4167], ["Ga", 0.1667, 0.1667, 0.4167], ["Ga", 0.3333, 0.5, 0.4167], ["Ga", 0.5, 0.8333, 0.4167], ["Ga", 0.5, 0.3333, 0.4167], ["Ga", 0.6667, 0.6667, 0.4167], ["Ga", 0.8333, 1.0, 0.4167], ["Ga", 0.6667, 0.1667, 0.4167], ["Ga", 0.8333, 0.5, 0.4167], ["Ga", 0.0, 0.8333, 0.4167], ["Ga", 1.0, 0.3333, 0.4167], ["N", 0.0, 0.5, 0.4035], ["N", 0.1667, 0.8333, 0.4035], ["N", 0.0, 0.0, 0.4035], ["N", 0.1667, 0.3333, 0.4035], ["N", 0.3333, 0.6667, 0.4035], ["N", 0.3333, 0.1667, 0.4035], ["N", 0.5, 0.5, 0.4035], ["N", 0.6667, 0.8333, 0.4035], ["N", 0.5, 0.0, 0.4035], ["N", 0.6667, 0.3333, 0.4035], ["N", 0.8333, 0.6667, 0.4035], ["N", 0.8333, 0.1667, 0.4035], ["Ga", 0.0, 0.5, 0.3633], ["Ga", 0.1667, 0.8333, 0.3633], ["Ga", 0.0, 0.0, 0.3633], ["Ga", 0.1667, 0.3333, 0.3633], ["Ga", 0.3333, 0.6667, 0.3633], ["Ga", 0.3333, 0.1667, 0.3633], ["Ga", 0.5, 0.5, 0.3633], ["Ga", 0.6667, 0.8333, 0.3633], ["Ga", 0.5, 0.0, 0.3633], ["Ga", 0.6667, 0.3333, 0.3633], ["Ga", 0.8333, 0.6667, 0.3633], ["Ga", 0.8333, 0.1667, 0.3633], ["N", 0.1667, 0.6667, 0.3501], ["N", 0.3333, 1.0, 0.3501], ["N", 0.1667, 0.1667, 0.3501], ["N", 0.3333, 0.5, 0.3501], ["N", 0.5, 0.8333, 0.3501], ["N", 0.5, 0.3333, 0.3501], ["N", 0.6667, 0.6667, 0.3501], ["N", 0.8333, 1.0, 0.3501], ["N", 0.6667, 0.1667, 0.3501], ["N", 0.8333, 0.5, 0.3501], ["N", 0.0, 0.8333, 0.3501], ["N", 1.0, 0.3333, 0.3501], ["H", 0.3333, 1.0, 0.3292], ["H", 0.1667, 0.1667, 0.3292], ["H", 0.3333, 0.5, 0.3292], ["H", 0.5, 0.8333, 0.3292], ["H", 0.6667, 0.6667, 0.3292], ["H", 0.6667, 0.1667, 0.3292], ["H", 0.8333, 0.5, 0.3292], ["H", 0.0, 0.8333, 0.3292], ["H", 1.0, 0.3333, 0.3292], ["Ga", 0.9979, 0.5022, 0.9969], ["Ga", 0.1713, 0.8327, 0.0004], ["Ga", 0.9947, 0.99, 0.997], ["Ga", 0.1675, 0.3291, 0.9961], ["Ga", 0.3266, 0.6623, 0.9997], ["Ga", 0.3321, 0.1667, 0.9989], ["Ga", 0.5025, 0.5081, 0.9987], ["Ga", 0.669, 0.8371, 0.0082], ["Ga", 0.5034, 0.9976, 0.9971], ["Ga", 0.6547, 0.3327, 0.9966], ["Ga", 0.8336, 0.6657, 0.0085], ["Ga", 0.8322, 0.1723, 0.9974], ["N", 0.1624, 0.6634, 0.0136], ["N", 0.3378, 0.0011, 0.0126], ["N", 0.1596, 0.1595, 0.0114], ["N", 0.3315, 0.4973, 0.0124], ["N", 0.4977, 0.8295, 0.0135], ["N", 0.4964, 0.3385, 0.0128], ["N", 0.6687, 0.6693, 0.0152], ["N", 0.8362, 0.0053, 0.0126], ["N", 0.6643, 0.1696, 0.0115], ["N", 0.8281, 0.495, 0.0124], ["N", 0.0021, 0.8325, 0.014], ["N", 0.0028, 0.337, 0.0111], ["Ga", 0.1654, 0.6655, 0.0531], ["Ga", 0.3349, 0.0011, 0.0525], ["Ga", 0.1662, 0.1667, 0.0519], ["Ga", 0.3321, 0.4986, 0.0523], ["Ga", 0.4969, 0.8332, 0.0539], ["Ga", 0.4996, 0.3337, 0.0525], ["Ga", 0.6647, 0.665, 0.0555], ["Ga", 0.837, 0.0042, 0.0535], ["Ga", 0.666, 0.167, 0.0518], ["Ga", 0.8328, 0.4956, 0.0534], ["Ga", 0.003, 0.8361, 0.0541], ["Ga", 0.0016, 0.3344, 0.0516], ["N", 0.0, 0.5, 0.0666], ["N", 0.1667, 0.8333, 0.0666], ["N", 0.0, 0.0, 0.0666], ["N", 0.1667, 0.3333, 0.0666], ["N", 0.3333, 0.6667, 0.0666], ["N", 0.3333, 0.1667, 0.0666], ["N", 0.5, 0.5, 0.0666], ["N", 0.6667, 0.8333, 0.0666], ["N", 0.5, 0.0, 0.0666], ["N", 0.6667, 0.3333, 0.0666], ["N", 0.8333, 0.6667, 0.0666], ["N", 0.8333, 0.1667, 0.0666], ["Ga", 0.0, 0.5, 0.1068], ["Ga", 0.1667, 0.8333, 0.1068], ["Ga", 0.0, 0.0, 0.1068], ["Ga", 0.1667, 0.3333, 0.1068], ["Ga", 0.3333, 0.6667, 0.1068], ["Ga", 0.3333, 0.1667, 0.1068], ["Ga", 0.5, 0.5, 0.1068], ["Ga", 0.6667, 0.8333, 0.1068], ["Ga", 0.5, 0.0, 0.1068], ["Ga", 0.6667, 0.3333, 0.1068], ["Ga", 0.8333, 0.6667, 0.1068], ["Ga", 0.8333, 0.1667, 0.1068], ["N", 0.1667, 0.6667, 0.12], ["N", 0.3333, 1.0, 0.12], ["N", 0.1667, 0.1667, 0.12], ["N", 0.3333, 0.5, 0.12], ["N", 0.5, 0.8333, 0.12], ["N", 0.5, 0.3333, 0.12], ["N", 0.6667, 0.6667, 0.12], ["N", 0.8333, 1.0, 0.12], ["N", 0.6667, 0.1667, 0.12], ["N", 0.8333, 0.5, 0.12], ["N", 0.0, 0.8333, 0.12], ["N", 1.0, 0.3333, 0.12], ["Ga", 0.1667, 0.6667, 0.1602], ["Ga", 0.3333, 1.0, 0.1602], ["Ga", 0.1667, 0.1667, 0.1602], ["Ga", 0.3333, 0.5, 0.1602], ["Ga", 0.5, 0.8333, 0.1602], ["Ga", 0.5, 0.3333, 0.1602], ["Ga", 0.6667, 0.6667, 0.1602], ["Ga", 0.8333, 1.0, 0.1602], ["Ga", 0.6667, 0.1667, 0.1602], ["Ga", 0.8333, 0.5, 0.1602], ["Ga", 0.0, 0.8333, 0.1602], ["Ga", 1.0, 0.3333, 0.1602], ["N", 0.0, 0.5, 0.1734], ["N", 0.1667, 0.8333, 0.1734], ["N", 0.0, 0.0, 0.1734], ["N", 0.1667, 0.3333, 0.1734], ["N", 0.3333, 0.6667, 0.1734], ["N", 0.3333, 0.1667, 0.1734], ["N", 0.5, 0.5, 0.1734], ["N", 0.6667, 0.8333, 0.1734], ["N", 0.5, 0.0, 0.1734], ["N", 0.6667, 0.3333, 0.1734], ["N", 0.8333, 0.6667, 0.1734], ["N", 0.8333, 0.1667, 0.1734], ["Ga", 0.0, 0.5, 0.2136], ["Ga", 0.1667, 0.8333, 0.2136], ["Ga", 0.0, 0.0, 0.2136], ["Ga", 0.1667, 0.3333, 0.2136], ["Ga", 0.3333, 0.6667, 0.2136], ["Ga", 0.3333, 0.1667, 0.2136], ["Ga", 0.5, 0.5, 0.2136], ["Ga", 0.6667, 0.8333, 0.2136], ["Ga", 0.5, 0.0, 0.2136], ["Ga", 0.6667, 0.3333, 0.2136], ["Ga", 0.8333, 0.6667, 0.2136], ["Ga", 0.8333, 0.1667, 0.2136], ["N", 0.1667, 0.6667, 0.2268], ["N", 0.3333, 1.0, 0.2268], ["N", 0.1667, 0.1667, 0.2268], ["N", 0.3333, 0.5, 0.2268], ["N", 0.5, 0.8333, 0.2268], ["N", 0.5, 0.3333, 0.2268], ["N", 0.6667, 0.6667, 0.2268], ["N", 0.8333, 1.0, 0.2268], ["N", 0.6667, 0.1667, 0.2268], ["N", 0.8333, 0.5, 0.2268], ["N", 0.0, 0.8333, 0.2268], ["N", 1.0, 0.3333, 0.2268], ["H", 0.3333, 1.0, 0.2477], ["H", 0.1667, 0.1667, 0.2477], ["H", 0.3333, 0.5, 0.2477], ["H", 0.5, 0.8333, 0.2477], ["H", 0.6667, 0.6667, 0.2477], ["H", 0.6667, 0.1667, 0.2477], ["H", 0.8333, 0.5, 0.2477], ["H", 0.0, 0.8333, 0.2477], ["H", 1.0, 0.3333, 0.2477], ["Nd", 0.2465, 0.5237, 0.6373], ["Nd", 0.2773, 0.6608, 0.7891], ["O", 0.2285, 0.9858, 0.8561], ["O", 0.3182, 0.6636, 0.9626], ["O", 0.7724, 0.1102, 0.7791], ["O", 0.1376, 0.2882, 0.6161], ["Nd", 0.7315, 0.2005, 0.817], ["O", 0.3656, 0.4201, 0.7643], ["O", 0.715, 0.9276, 0.9157], ["O", 0.9677, 0.3, 0.9119], ["Al", 0.2034, 0.313, 0.7475], ["O", 0.5761, 0.1482, 0.6595], ["O", 0.0504, 0.4854, 0.6111], ["Nd", 0.9067, 0.3214, 0.7526], ["O", 0.4668, 0.7639, 0.8664], ["Nd", 0.1628, 0.4933, 0.9333], ["O", 0.1216, 0.3853, 0.724], ["O", 0.2503, 0.2524, 0.7178], ["O", 0.9738, 0.9447, 0.7308], ["Nd", 0.9537, 0.0819, 0.6341], ["Nd", 0.179, 0.8494, 0.6613], ["O", 0.0183, 0.1728, 0.6773], ["Nd", 0.7388, 0.5039, 0.8675], ["Nd", 0.2256, 0.9576, 0.806], ["Nd", 0.5706, 0.9422, 0.7549], ["O", 0.864, 0.5517, 0.9073], ["O", 0.314, 0.1155, 0.6148], ["Nd", 0.5521, 0.9425, 0.646], ["O", 0.4112, 0.6978, 0.7374], ["O", 0.1636, 0.8291, 0.9634], ["O", 0.8505, 0.4411, 0.7169], ["O", 0.5063, 0.9632, 0.9606], ["O", 0.0788, 0.7643, 0.6154], ["Nd", 0.6459, 0.2506, 0.7021], ["O", 0.0998, 0.567, 0.6655], ["O", 0.7269, 0.0972, 0.7193], ["O", 0.685, 0.8296, 0.7743], ["O", 0.4371, 0.9765, 0.8955], ["Al", 0.1574, 0.0082, 0.8871], ["O", 0.0541, 0.07, 0.8211], ["O", 0.8357, 0.178, 0.9604], ["O", 0.3033, 0.149, 0.9042], ["O", 0.1822, 0.5674, 0.8851], ["Nd", 0.9311, 0.0859, 0.9302], ["Nd", 0.9183, 0.531, 0.6387], ["O", 0.1661, 0.7201, 0.8228], ["Nd", 0.9854, 0.3773, 0.8683], ["O", 0.7327, 0.6019, 0.8239], ["Nd", 0.2435, 0.2919, 0.8078], ["Nd", 0.2167, 0.6354, 0.7078], ["O", 0.0623, 0.5376, 0.7714], ["O", 0.6876, 0.3899, 0.618], ["O", 0.3639, 0.8089, 0.6729], ["Nd", 0.5117, 0.2923, 0.7704], ["Nd", 0.373, 0.5286, 0.8674], ["O", 0.9416, 0.9243, 0.9613], ["Nd", 0.2693, 0.7925, 0.8677], ["Al", 0.0138, 0.1238, 0.852], ["O", 0.6433, 0.529, 0.7512], ["Nd", 0.4554, 0.2647, 0.6474], ["O", 0.3763, 0.5476, 0.8166], ["Nd", 0.8693, 0.6596, 0.7151], ["Nd", 0.8293, 0.977, 0.7026], ["O", 0.376, 0.8956, 0.7801], ["Nd", 0.5256, 0.7495, 0.9397], ["Nd", 0.4944, 0.5425, 0.7192], ["O", 0.8, 0.8007, 0.6066], ["O", 0.1485, 0.3098, 0.8524], ["Nd", 0.9674, 0.7277, 0.9388], ["O", 0.9808, 0.5185, 0.9591], ["O", 0.1214, 0.7847, 0.7092], ["O", 0.6958, 0.7255, 0.7008], ["O", 0.7856, 0.1034, 0.6135], ["O", 0.5456, 0.5734, 0.9631], ["O", 0.637, 0.3524, 0.9596], ["Nd", 0.7847, 0.3301, 0.9304], ["O", 0.0204, 0.0443, 0.8834], ["O", 0.7386, 0.9118, 0.6577], ["Nd", 0.4263, 0.3658, 0.9329], ["O", 0.4828, 0.1457, 0.7352], ["O", 0.0075, 0.8217, 0.7867], ["O", 0.5347, 0.0545, 0.8393], ["O", 0.0695, 0.2397, 0.7715], ["Nd", 0.3407, 0.9947, 0.9367], ["Nd", 0.9331, 0.9837, 0.7782], ["O", 0.2978, 0.4656, 0.6802], ["O", 0.9008, 0.7001, 0.6658], ["O", 0.1819, 0.3253, 0.9582], ["O", 0.3849, 0.5434, 0.9162], ["O", 0.7456, 0.3549, 0.7822], ["O", 0.4254, 0.2495, 0.8176], ["O", 0.3895, 0.7388, 0.6147], ["O", 0.1257, 0.8582, 0.9064], ["O", 0.3417, 0.1715, 0.9619], ["O", 0.2486, 0.1217, 0.7711], ["Al", 0.1629, 0.3095, 0.6949], ["O", 0.4889, 0.5072, 0.6208], ["Nd", 0.5918, 0.6184, 0.7924], ["Nd", 0.9224, 0.592, 0.801], ["Nd", 0.4552, 0.1809, 0.865], ["O", 0.6907, 0.2739, 0.8845], ["O", 0.5926, 0.4417, 0.6818], ["O", 0.8647, 0.4334, 0.8381], ["Nd", 0.6323, 0.9873, 0.8763], ["Nd", 0.2261, 0.0282, 0.7253], ["Nd", 0.6854, 0.6665, 0.6532], ["O", 0.8584, 0.1369, 0.8508], ["O", 0.5125, 0.4221, 0.8816], ["O", 0.2773, 0.0696, 0.677]]}, "definitions": "The barrier for holes is the channel's valence edge less the insulator's, and that for electrons is the insulator's conduction edge less the channel's. By our own rule, the glass's valence edge passes over one filled level for every 20 anions, which in oxides usually puts it 0.2 to 0.7 eV under the highest, and with nitrogen can put it further. Its conduction edge passes over up to as many empty levels that are spread over fewer than ten atoms.", "run_times": ["r²SCAN and HSE06 on the channel's crystal in our DFT code (4 atoms): 11 s on 16 vCPUs (Intel Xeon).", "melt, quench and vibrations of the glass with PET-MAD, 6 runs (95 atoms): 1,573 to 1,672 s each on 4 vCPUs (AMD EPYC).", "r²SCAN relaxation of the glass in our DFT code, 6 runs (95 atoms): 201 to 1,237 s each on 16 vCPUs (Intel Xeon).", "levels of the glass in our DFT code, once with HSE06 and twice with dielectric-dependent PBE0, 6 runs (95 atoms): 348 to 657 s each on 16 vCPUs (Intel Xeon).", "melt and quench of the insulator on the channel with PET-MAD, 10 runs (277 atoms): 1,190 to 2,598 s each on 16 vCPUs (AMD EPYC).", "r²SCAN relaxation of the stack in our DFT code, 10 runs (367 atoms): 561 to 1,844 s each on 16 vCPUs (Intel Xeon)."]}